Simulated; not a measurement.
{"material": "amorphous In₆₄Sn₂₉Ga₇ oxide", "family": "amorphous oxide semiconductors", "design": {"base": "In", "second": "Sn", "second_percent": 29, "third": "Ga", "third_percent": 7, "fourth": null, "fourth_percent": 0}, "nominal_atomic_percent": {"Ga": 2.65, "In": 24.2, "O": 62.19, "Sn": 10.96}, "method": "One cell of this glass, which learned potentials quenched from the melt and DFT then relaxed. One cell's values scatter about the glass's. Springs kept the hot anions from pairing. So fast a quench leaves more disorder than a real glass has, and the composition may really crystallise or unmix. VASP then calculated the cells in r²SCAN+rVV10 at one k-point, without spin. A cell counts as relaxed if no force is over 0.15 eV/Å. A learned potential proposes how the ions follow a strain or a field, and directions in which it slides are pinned. That can leave one cell's modulus a fifth too high. The moduli are Voigt's averages, an upper bound. Neighbours are counted within 1.32 times the cation's usual distance to its three nearest anions, and their means are over the cations. The mean bond length averages each kind of bond's median. The formation energy is from the elements' crystals and molecules, whose runs had their own cutoff and k-meshes, with no correction. The electrons' responses are plain r²SCAN's. The spectrum is of independent electrons on a finer mesh, with the empty bands raised by HSE06's shift. Tauc's line is fitted where α is 30,000 to 200,000 per cm, and no gap is given where it ends well below the cells' lowest transitions. The index is at 633 nm, from ε∞ in a finite field, with that spectrum's dispersion.", "check_against_measurements": {"summary": "Against measurements on dense films and bulk glasses of oxides and oxynitrides, this method's mean error, and its root-mean-square error in a change, were: density 1% low and 5% (45 cases); Young's modulus 18% low and 21% (29 cases); index 1% high and 3% (34 cases); dielectric constant κ 3% low and 37% (76 cases); Tauc gap 13% low and 23% (31 cases, and 1 with no value). Over amorphous materials of all sorts, they were 1% high and 2% for 50 bond lengths, and 1% high and 13% for 53 coordination numbers. No formation energy or thermal conductivity was compared.", "properties": {"density": {"bar": "met", "least_change_taken_as_resolved": "12%"}, "Young's modulus": {"bar": "missed, with an error in a change of 21% (23% among films), against a bar of 11% and 64% for predicting no change", "least_change_taken_as_resolved": "26%"}, "refractive index": {"bar": "missed, with an error in a change of 4.1% among films, against a bar of 3.5% and 19% for predicting no change", "least_change_taken_as_resolved": "7%"}, "dielectric constant κ": {"bar": "missed, with an error in a change of 37% (45% among films), against a bar of 15% and 90% for predicting no change", "least_change_taken_as_resolved": "57%"}, "mean bond length": {"bar": "missed, with an error in a change of 2.7% among films, against a bar of 2% and 22% for predicting no change", "least_change_taken_as_resolved": "4%"}, "mean coordination number": {"bar": "missed, with an error in a change of 13% (15% among films), against a bar of 10% and 69% for predicting no change", "least_change_taken_as_resolved": "17%"}}}, "atoms_in_the_cell": {"Ga": 3, "In": 25, "O": 64, "Sn": 11}, "density_g_per_cm3": 6.644, "youngs_modulus_gpa": 124.835, "mean_coordination": 5.667, "mean_bond_length_angstrom": 2.117, "formation_energy_ev_per_atom": -1.787, "bulk_modulus_gpa": 117.649, "shear_modulus_gpa": 47.173, "failures": [], "structure_from_the_learned_potential": {"cubic_cell_side_angstrom": 11.078, "positions_angstrom": {"Ga": [[4.299, 4.983, 8.638], [9.883, 7.364, 3.457], [5.214, 5.703, 0.195]], "In": [[1.519, 8.158, 5.324], [1.809, 2.381, 8.484], [7.595, 10.024, 2.896], [0.505, 9.972, 2.054], [4.806, 7.521, 2.869], [7.81, 1.676, 4.676], [2.156, 4.724, 0.192], [7.121, 4.798, 3.572], [9.97, 4.226, 2.064], [9.514, 1.962, 8.212], [2.396, 0.398, 5.225], [6.097, 7.495, 8.64], [4.153, 10.517, 9.123], [8.697, 5.187, 6.672], [4.307, 3.33, 3.683], [8.821, 9.98, 10.601], [11.031, 7.352, 0.224], [10.042, 10.348, 5.329], [3.891, 11.04, 1.733], [1.587, 5.633, 3.273], [1.1, 5.651, 7.957], [5.322, 2.458, 6.523], [1.574, 2.256, 2.68], [3.017, 8.05, 10.723], [9.451, 8.168, 8.109]], "O": [[6.218, 3.136, 4.677], [4.216, 9.762, 0.043], [6.876, 8.1, 2.165], [7.739, 7.073, 7.399], [4.358, 9.602, 3.242], [1.529, 8.49, 0.987], [10.801, 2.396, 1.776], [7.105, 1.255, 6.661], [3.335, 1.367, 9.508], [7.737, 6.093, 5.071], [2.336, 6.584, 6.565], [8.895, 5.966, 2.712], [10.258, 6.272, 7.621], [6.74, 9.825, 4.862], [9.003, 7.784, 10.773], [3.721, 3.89, 5.657], [0.301, 4.041, 3.839], [1.301, 3.014, 10.528], [2.986, 6.942, 4.05], [3.409, 1.433, 3.418], [4.999, 1.612, 0.939], [6.847, 2.885, 10.849], [2.608, 4.339, 8.438], [0.778, 9.907, 4.144], [5.844, 0.634, 9.153], [0.58, 5.577, 1.441], [0.89, 1.567, 4.523], [9.556, 2.652, 10.225], [2.526, 9.26, 8.932], [8.056, 3.138, 2.489], [5.322, 7.714, 5.176], [1.802, 0.636, 7.221], [4.434, 6.722, 9.666], [0.242, 3.486, 7.314], [5.44, 9.499, 7.437], [10.358, 10.89, 0.608], [2.95, 9.534, 5.828], [1.784, 0.532, 1.399], [9.058, 0.244, 3.797], [6.86, 5.875, 10.137], [8.457, 9.536, 6.772], [10.713, 9.097, 9.452], [0.283, 0.908, 9.182], [0.221, 6.799, 4.411], [10.112, 8.381, 1.968], [3.918, 6.683, 1.14], [4.219, 4.243, 10.634], [9.212, 5.2, 0.283], [7.326, 9.093, 9.263], [5.167, 5.932, 7.294], [4.422, 0.685, 5.867], [9.958, 1.221, 6.316], [6.472, 0.837, 3.161], [0.119, 9.176, 6.757], [8.964, 3.571, 5.249], [2.747, 4.026, 2.312], [5.069, 5.428, 3.805], [8.287, 3.79, 8.139], [8.946, 8.576, 4.415], [6.473, 5.436, 1.555], [1.448, 6.394, 10.028], [8.69, 0.24, 8.961], [5.28, 3.376, 8.383], [7.59, 10.923, 0.944]], "Sn": [[7.124, 10.695, 7.905], [7.92, 6.739, 1.0], [4.083, 5.969, 5.605], [8.159, 4.166, 10.072], [0.018, 1.556, 0.012], [0.908, 10.231, 8.308], [7.013, 1.695, 1.454], [7.39, 8.026, 5.584], [4.832, 9.807, 5.343], [10.843, 2.882, 5.444], [5.012, 2.29, 10.084]]}}, "structure_relaxed_by_dft": {"cubic_cell_side_angstrom": 11.058, "positions_angstrom": {"Ga": [[4.289, 4.972, 8.629], [9.864, 7.351, 3.439], [5.198, 5.698, 0.193]], "In": [[1.52, 8.143, 5.318], [1.809, 2.371, 8.466], [7.596, 9.993, 2.881], [0.482, 9.965, 2.048], [4.802, 7.496, 2.862], [7.808, 1.662, 4.677], [2.154, 4.722, 0.206], [7.116, 4.79, 3.576], [9.952, 4.224, 2.058], [9.488, 1.957, 8.179], [2.393, 0.391, 5.211], [6.075, 7.486, 8.615], [4.155, 10.492, 9.095], [8.68, 5.185, 6.657], [4.312, 3.301, 3.678], [8.799, 9.956, 10.594], [11.009, 7.34, 0.205], [10.027, 10.322, 5.314], [3.875, 11.013, 1.727], [1.599, 5.613, 3.272], [1.1, 5.641, 7.953], [5.317, 2.452, 6.53], [1.578, 2.242, 2.668], [3.009, 8.037, 10.71], [9.427, 8.147, 8.124]], "O": [[6.213, 3.133, 4.688], [4.216, 9.743, 0.044], [6.854, 8.092, 2.134], [7.722, 7.054, 7.392], [4.358, 9.577, 3.231], [1.512, 8.493, 0.98], [10.778, 2.397, 1.777], [7.108, 1.26, 6.666], [3.335, 1.361, 9.487], [7.742, 6.099, 5.052], [2.339, 6.571, 6.559], [8.87, 5.956, 2.696], [10.239, 6.256, 7.62], [6.741, 9.826, 4.852], [8.985, 7.754, 10.708], [3.693, 3.877, 5.635], [0.292, 4.048, 3.84], [1.3, 3.016, 10.507], [2.985, 6.938, 4.043], [3.405, 1.404, 3.415], [4.98, 1.62, 0.957], [6.832, 2.887, 10.841], [2.6, 4.322, 8.403], [0.778, 9.883, 4.133], [5.842, 0.638, 9.147], [0.576, 5.583, 1.444], [0.895, 1.572, 4.516], [9.53, 2.642, 10.204], [2.522, 9.242, 8.927], [8.042, 3.139, 2.48], [5.323, 7.701, 5.172], [1.798, 0.629, 7.204], [4.417, 6.719, 9.65], [0.228, 3.477, 7.3], [5.437, 9.467, 7.422], [10.315, 10.888, 0.616], [2.952, 9.513, 5.824], [1.774, 0.53, 1.372], [9.059, 0.24, 3.764], [6.846, 5.86, 10.107], [8.446, 9.515, 6.769], [10.71, 9.074, 9.456], [0.282, 0.904, 9.167], [0.228, 6.791, 4.392], [10.048, 8.383, 1.938], [3.882, 6.657, 1.146], [4.206, 4.229, 10.618], [9.206, 5.191, 0.269], [7.301, 9.073, 9.264], [5.167, 5.913, 7.276], [4.414, 0.682, 5.883], [9.921, 1.218, 6.274], [6.46, 0.834, 3.17], [0.119, 9.152, 6.754], [8.937, 3.574, 5.23], [2.75, 4.008, 2.31], [5.062, 5.411, 3.796], [8.267, 3.788, 8.114], [8.926, 8.567, 4.403], [6.456, 5.438, 1.558], [1.455, 6.384, 10.008], [8.696, 0.225, 8.943], [5.287, 3.371, 8.382], [7.557, 10.906, 0.934]], "Sn": [[7.115, 10.676, 7.901], [7.908, 6.728, 0.982], [4.075, 5.951, 5.592], [8.142, 4.154, 10.047], [0.015, 1.561, 0.011], [0.908, 10.208, 8.302], [6.995, 1.693, 1.461], [7.377, 8.021, 5.584], [4.829, 9.793, 5.321], [10.82, 2.884, 5.426], [5.002, 2.286, 10.078]]}}, "run_times": ["melt and quench on the learned potential PET-MAD-S 1.6 (with VASP's single points, to correct its pressure), 6 runs (98 to 103 atoms): 2,190 to 3,717 s each on 16 vCPUs (AMD EPYC, Intel Xeon).", "r²SCAN+rVV10 relaxation in VASP, 6 runs (98 to 103 atoms): 790 to 5,244 s each on 16 vCPUs (AMD EPYC).", "r²SCAN response to a field in VASP, 4 runs (98 to 103 atoms): 2,117 to 4,509 s each on 16 vCPUs (AMD EPYC).", "r²SCAN+rVV10 force constants in VASP, 4 runs (98 to 103 atoms): 1,512 to 2,906 s each on 16 vCPUs (AMD EPYC, Intel Xeon).", "r²SCAN+rVV10 elastic constants in VASP, 6 runs (98 to 103 atoms): 2,255 to 5,425 s each on 16 vCPUs (AMD EPYC, Intel Xeon).", "HSE06 levels in VASP, 4 runs (98 to 103 atoms): 196 to 807 s each on 16 vCPUs (AMD EPYC, Intel Xeon).", "r²SCAN optical spectrum in VASP, 4 runs (98 to 103 atoms): 1,468 to 2,113 s each on 16 vCPUs (AMD EPYC)."]}